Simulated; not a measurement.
{"formula": "Cu5Sn", "space_group": "C2/m", "property": "Bader charges", "method": {"name": "r²SCAN, with Bader's analysis of the density", "program": "our DFT code", "known_error": "In our tests on over 100 crystals, our DFT code's and VASP's mean charges of an element differed by 0.01 e in the median, and by about 0.3 e at most, in perchlorates, where our DFT code's match a calculation with all the electrons."}, "notes": ["A Bader charge is not an oxidation state: in a salt it's usually smaller, and in an alloy it also counts how the atoms share the space.", "Our own script averages the atoms' charges, and gives any maximum of the density on a bond between two like atoms of a non-metal or metalloid to those atoms.", "Electrons between the atoms, as in an electride, count as an atom's unless the density has a maximum there.", "The values leave out spin–orbit coupling.", "The remaining notes are on the crystal's structure and ground state.", "r²SCAN puts grey tin, the reference for Sn, about 0.1 eV per atom too far below white tin, the metal (against the real difference in Mehl et al., arXiv:2010.07168). So a metal's formation energy can be about 0.1 eV too high for each Sn atom, as our fit to measured intermetallics also finds, with a wide scatter. That changes its energy above the hull only where elemental Sn is a competing phase."], "values": {"mean_charges_e": {"Cu": -0.05, "Sn": 0.26}, "mean_basin_volumes_Å3": {"Cu": 12.3, "Sn": 17.3}}, "structure": {"cell": {"a": 8.306, "b": 3.738, "c": 5.345, "beta": 108.03}, "sites": [["Cu", "2a", 0, 0, 0], ["Cu", "4i", 0.3285, 0, 0.1515], ["Cu", "4i", 0.3341, 0, 0.6857], ["Sn", "2c", 0, 0, 0.5]], "relaxed_in": "r²SCAN", "starting_structure": "a calculated one from the Alexandria database"}, "ground_state": {"method": "r²SCAN", "program": "our DFT code", "energy_above_hull_meV_per_atom": 48, "magnetic_order": "none"}, "notes_on_the_results": {"notes": ["The remaining notes are on the crystal's structure and ground state.", "Another structure of this formula, one from our own calculations in space group P-62m, lies 6 meV per atom below the crystal."]}, "run_times": {"this_property": ["Our DFT code, r²SCAN single point with Bader charges (6 atoms, 1,200 k-points): 41 s on 4 vCPUs (AMD EPYC)."]}}